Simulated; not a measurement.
{"formula": "Mg5AuGa4", "space_group": "P4/mmm", "property": "optical response and colour of a metal", "method": {"name": "r²SCAN", "program": "dft", "known_error": "In our tests on 21 metals, its reflectance near 633 nm missed the measured one by 4 percentage points in the median, but by 19 to 28 in copper, TiN and AuAl₂, and in an earlier test by 38 in VN."}, "notes": ["The spectrum is that of independent particles, without local fields or spin–orbit coupling. The free electrons' damping isn't calculated, but taken as 0.1 eV. The transitions between bands are smeared by 0.1 eV, and their lifetimes, which would smooth peaks and dips, are left out.", "A reflectance is a flat surface's at normal incidence, and the colour is that of its mirror reflection in daylight. They and ε are means over polarisations. The film is free-standing and has that mean ε, and the sunlight is AM1.5G. The sphere is far smaller than the wavelength, and a value for a range is a mean over photon energy. The dip is the lowest clear local minimum from 390 to 750 nm, and its place is only rough.", "The lowest plasmon is taken as the first energy at which ε₁ rises through zero with an ε₂ under 2, or under 5 if that zero is sharp. The strongest peak of energy loss can lie far higher. Over 8 eV ε₁ often grazes zero, so the plasmon can be many eV wide, and another zero could have counted. Its energy hasn't been tested against measurement."], "structure": {"cell": {"a": 3.365, "c": 16.232}, "sites": [["Mg", "1a", 0, 0, 0], ["Mg", "2g", 0, 0, 0.2023], ["Mg", "2g", 0, 0, 0.4054], ["Au", "1d", 0.5, 0.5, 0.5], ["Ga", "2h", 0.5, 0.5, 0.1015], ["Ga", "2h", 0.5, 0.5, 0.3024]], "relaxed_in": "r²SCAN", "starting_structure": "a calculated one from the Alexandria database"}, "values": {"unscreened_plasma_energy_of_free_electrons_eV": 9.06, "least_unscreened_plasma_energy_over_polarisations_eV": 8.45, "polarisation_of_plasmon_and_onset": "none, as they are those of the mean ε", "lowest_plasmon_eV": 12.99, "interband_onset_eV": null, "reflectance_percent": {"450 nm": 69, "550 nm": 86, "633 nm": 92, "650 nm": 93}, "permittivity_at_633_nm": {"ε1": -26, "ε2": 6.0}, "dip_in_reflectance": {"wavelength_nm": 480, "reflectance_percent": 61}, "interband_ε2": {"0.5 eV": 138, "0.75 eV": 44, "1 eV": 20, "1.25 eV": 9.9, "1.5 eV": 9.3, "2 eV": 4.7, "3 eV": 11, "5 eV": 1.6}, "plasmonic_quality_−ε1/ε2_at_633_nm": 4.3, "colour_CIELAB": {"L*": 93, "a*": 3, "b*": 13, "C*": 13}, "sunlight_absorbed_by_an_opaque_piece_percent": 12, "daylight_through_a_10_nm_film_percent": 33, "width_of_hyperbolic_range_eV": 0.0, "absorption_of_a_small_sphere_in_water_um2_per_um3": {"400 to 700 nm": 11, "700 to 1350 nm": 0.67}, "mean_interband_ε2_from_800_to_2500_nm": 32}, "ground_state": {"method": "r²SCAN", "program": "dft", "energy_above_hull_meV_per_atom": 50, "magnetic_order": "none"}, "notes_on_the_results": {"notes": ["The free electrons' plasma energy is 9.06 eV (9.4 across c and 8.5 along c). With the transitions between bands, the lowest plasmon lies at 12.99 eV, where the mean ε₁ rises through zero and ε₂, with the free electrons' part, is 0.39.", "Up to 8 eV, the mean ε₂ of the transitions between bands has a local peak of 14 at 2.8 eV. It is already over 1 at 0.3 eV, the lowest energy that is looked at, so no onset is given. A clear window, in which it stays under 1 just above the plasmon, is looked for only where the plasmon lies under 5 eV.", "At 633 nm, depending on the polarisation, it reflects 94% across c and 89% along c, a contrast of 5 points.", "Between 0.5 and 5 eV, a small sphere of it in water absorbs with its most prominent peak at 3.52 eV, where its cross-section for each volume is 43 μm² per μm³ and ε is −4.4 + 3.9i for the polarisation that absorbs most. By 5 eV that cross-section has risen further, to 96. The sphere's plasmon needs ε₁ near −3.5 and a small ε₂."]}, "run_times": {"this_property": ["r²SCAN single point with independent-particle optics (10 atoms, 324 k-points, 162-point k-mesh for the optics, 118 bands, k·p interpolation between the k-points): 82 s on 4 vCPUs (AMD EPYC)."]}}